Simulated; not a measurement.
{"formula": "Hf4Ir7Ge6", "space_group": "Im-3m", "property": "Bader charges", "method": {"name": "r²SCAN, with Bader's analysis of the density", "program": "our DFT code", "known_error": "In our tests on over 100 crystals, our DFT code's and VASP's mean charges of an element differed by 0.01 e in the median, and by about 0.3 e at most, in perchlorates, where our DFT code's match a calculation with all the electrons."}, "notes": ["Sites are numbered by element in the order of the structure's list, and are given only where an element's atoms differ by 0.05 e or more.", "A Bader charge is not an oxidation state: in a salt it's usually smaller, and in an alloy it also counts how the atoms share the space.", "Our own script averages the atoms' charges, and gives any maximum of the density on a bond between two like atoms of a non-metal or metalloid to those atoms.", "Electrons between the atoms, as in an electride, count as an atom's unless the density has a maximum there.", "The values leave out spin–orbit coupling."], "values": {"mean_charges_e": {"Hf": 1.88, "Ir": -1.1, "Ge": 0.03}, "charges_of_unlike_sites_e": {"Ir1": -1.03, "Ir2": -1.11}, "mean_basin_volumes_Å3": {"Hf": 12.7, "Ir": 19.1, "Ge": 14.5}}, "structure": {"cell": {"a": 8.154}, "sites": [["Hf", "8c", 0.25, 0.25, 0.25], ["Ir", "2a", 0, 0, 0], ["Ir", "12d", 0.25, 0, 0.5], ["Ge", "12e", 0.3137, 0, 0]], "relaxed_in": "r²SCAN", "starting_structure": "a calculated one from the Alexandria database"}, "ground_state": {"method": "r²SCAN", "program": "our DFT code", "energy_above_hull_meV_per_atom": 0, "magnetic_order": "none"}, "run_times": {"this_property": ["Our DFT code, r²SCAN single point with Bader charges (17 atoms, 7×7×7 k-mesh): 79 s on 4 vCPUs (Intel Xeon)."]}}